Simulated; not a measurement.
{"formula": "CsYMnS3", "space_group": "Cmcm", "property": "magnetocrystalline anisotropy and orbital moments", "method": {"name": "r²SCAN with spin–orbit coupling, in the projected form, by second variation", "program": "dft", "known_error": "On insulators with first-row d³ or high-spin d⁵ ions in our tests, it missed the measured anisotropy by up to 0.35 meV per magnetic atom. On eight of those in the DFT code, second variation missed by up to 0.13 meV, which was half of that crystal's measured value, and gave the wrong sign for one with a tiny anisotropy. r²SCAN has no unique form for spins that can tilt. On 60 random magnets with small cells, in the DFT code but with older PAW data and coarser k-meshes, the spin–orbit part in its multicollinear form, which we trust less, differed from the projected form's by a median of 21%, and had the other sign for 6. In the projected form, second variation came within 10% of self-consistent runs for 56 of the 58 of those that had both."}, "notes": ["In the calculated order, spins are opposed in all of the Mn–Mn pairs at 4.03 Å and in none at 5.47 Å. The real crystal's pattern can be another.", "The anisotropy is for 0 K, and includes the dipolar energy. We haven't tested the orbital moments against measurements.", "An element's sites are numbered as they come in the structure.", "The remaining notes are on the crystal's structure and ground state.", "Without a U, the gap in r²SCAN+rVV10 of a compound with moments on an open d shell can be several times too narrow.", "r²SCAN+rVV10 can choose the wrong magnetic order, or give one to a crystal that really has none."], "values": {"anisotropy_constant_MJ_per_m3": 0.049, "anisotropy_energy_meV_per_magnetic_atom": 0.05, "easy_axis": "[0.10 1 0]", "hard_axis": "[1 −0.01 0]", "direction_is_clear_of_the_known_error": false, "orbital_moments_μB": {"spins along [0.10 1 0]": {"Mn": 0.008}, "spins along c": {"Mn": 0.005}}}, "structure": {"cell": {"a": 4.026, "b": 15.242, "c": 10.645}, "sites": [["Cs", "4c", 0, 0.2628, 0.25], ["Y", "4a", 0, 0, 0], ["Mn", "4c", 0, 0.5409, 0.25], ["S", "4c", 0, 0.9518, 0.25], ["S", "8f", 0, 0.3837, 0.5573]], "relaxed_in": "r²SCAN+rVV10", "starting_structure": "a calculated one, made by putting other elements into a structure from the Materials Project or the Crystallography Open Database and relaxing it with the learned potential PET-OMat"}, "ground_state": {"method": "r²SCAN+rVV10", "program": "dft", "energy_above_hull_meV_per_atom": 0, "magnetic_order": "antiferromagnetic"}, "notes_on_the_results": {"notes": ["Spin–orbit coupling is added to the collinear state by second variation. In r²SCAN the spin moments within atomic spheres are Mn ±4.00, S2 ±0.04 μB. Without spin–orbit coupling, and on a rough k-mesh, the gap is about 2.1 eV.", "The easiest direction comes out as [0.10 1 0]. Spins along c cost 0.050 meV per magnetic atom more, and along [1 −0.01 0], the hardest, 0.062. The barrier between the first two is K = 0.049 MJ/m³. K is less than semilocal functionals usually miss by in an insulator, so which direction is easier isn't settled. The order has less symmetry than the crystal, and this is for the domain whose spins are reversed by the shortest step along [1 −1 0] and kept by that along [110].", "In meV per magnetic atom, the energy along c less that along [0.10 1 0] is made of +0.060 from spin–orbit coupling in second variation and −0.011 from the dipolar fields between the atoms (without a sample's shape). Half the change in each element's spin–orbit energy is Cs −0.001, Y −0.009, Mn +0.034, S +0.036. That splits what two elements cause together equally between them, and would add up to the first part if second order were exact.", "Orbital moments are means over a site's atoms, projected on orthogonalised (Löwdin) atomic orbitals, in second variation, and positive where parallel to the atom's spin.", "The dipolar part is summed over the spin density of the run without spin–orbit coupling. It leaves out each atom's field on itself, taking an atom to be all the points that lie nearest to it. With touching spheres as the atoms, it would be −0.005 meV per magnetic atom, in place of −0.011.", "In its projected form, r²SCAN sees the spin density only along the direction that is being tested, so a tilt of the spins away from that direction has no exchange field.", "The finest k-mesh has 160 points, with a smearing of 0.05 eV. The directions are compared by their free energies at that smearing. The PAW data and the cutoff, of 528 eV, are the defaults of the DFT code."]}, "run_times": {"this_property": ["r²SCAN single point (24 atoms, 20 k-points, spin-polarised): 19 s on 8 vCPUs (Intel Xeon).", "NumPy and SciPy, dipolar sum over the spin density: 21 s on 8 vCPUs (Intel Xeon).", "r²SCAN single point with force-theorem magnetic anisotropy, continued from the converged state, 2 runs (24 atoms, 20 k-points, spin-polarised): 57 s and 3.3 min (160-point k-mesh for the non-self-consistent bands) on 8 vCPUs (Intel Xeon).", "Together these used 39 vCPU-minutes."]}}